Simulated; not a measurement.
{"formula": "GdAlO3", "space_group": "Pnma", "property": "the elastic constants, and the bulk, shear and Young's moduli, in a hybrid", "method": {"name": "small strains in a hybrid, starting from the crystal as relaxed in PBE0", "program": "dft", "run_in": "PBE0", "as_run": ["The DFT code strained the relaxed crystal in PBE0. Its stresses aren't corrected for its coarse k-mesh, since r²SCAN may not hold this insulator's state."], "in_general": "The crystal is strained slightly along each independent direction, in the hybrid that relaxed it and its own magnetic order. Each cell's atoms are relaxed on a coarse k-mesh, and r²SCAN's change of stress on a fine one corrects for that, except in a magnetic or correlated insulator, or where a strain nearly closes r²SCAN's gap. The moduli are Hill's means at 0 K. The DFT code relaxes the crystal and each strained cell's atoms, and gives the stresses. Our own scripts combine them and fit the constants."}, "notes": ["The DFT code strained the relaxed crystal in PBE0. Its stresses aren't corrected for its coarse k-mesh, since r²SCAN may not hold this insulator's state."], "values": {"bulk_modulus_in_GPa": 203, "shear_modulus_in_GPa": 123, "Young's_modulus_in_GPa": 306}, "structure": {"cell": {"a": 5.313, "b": 7.437, "c": 5.238}, "sites": [["Gd", "4c", 0.042, 0.25, 0.4905], ["Al", "4a", 0, 0, 0], ["O", "4c", 0.4839, 0.25, 0.5748], ["O", "8d", 0.2135, 0.5398, 0.7139]], "relaxed_in": "PBE0", "starting_structure": "a measured one from the Crystallography Open Database"}, "notes_on_the_results": {"notes": ["Elastic constants in GPa (atoms relaxed under strains of about 1%, x along a and y in the plane of a and b): C₁₁ = 301, C₁₂ = 127, C₁₃ = 122, C₂₂ = 347, C₂₃ = 151, C₃₃ = 394, C₄₄ = 147, C₅₅ = 103, C₆₆ = 162.", "A polycrystal, by Hill's mean: bulk modulus 203 GPa, shear modulus 123 GPa, Young's modulus 306 GPa, Poisson's ratio 0.25."]}, "run_times": {"this_calculation": ["PBE0 relaxation in a fixed cell for the elastic constants, 7 runs (20 atoms, 3×3×3 k-mesh, spin-polarised): from 2.5 min (1 step) to 27 min (6 steps) on 16 vCPUs, summing to 78 min."]}}